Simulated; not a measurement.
{"title": "Selective deposition: binding and first reactions of Hf(NEtMe)₄ [tetrakis(ethylmethylamido)hafnium] on bare Co(0001)", "notation": "A star marks what is bound to the surface. NEtMe is ethylmethylamido.", "series": [{"series": "Selective deposition: Hf(NEtMe)₄ [tetrakis(ethylmethylamido)hafnium] on each surface", "what_changes": "the surface"}, {"series": "Selective deposition: each precursor on bare Co(0001)", "what_changes": "the precursor"}], "method": {"slab": "The slab was cut from the bulk crystal, with 4 atomic layers. The lowest 2 are held at the bulk's places. Its pattern was then repeated in a wider cell. For this record DFT relaxed all but the 56 held atoms of the slab's 112 (Co₁₁₂), in a periodic cell of 13.03 by 13.03 Å at 120° (1.47 nm²) that is 27.5 Å high.", "dft": "Plane-wave PAW DFT in our DFT code, with a cutoff of 510 eV (around which the plane waves fade out), a 3×3 mesh of k-points shifted from Γ by 0.5 and 0.5 of a step, Gaussian smearing of 0.2 eV and a dipole correction. Each gas is one molecule in a box, at the same cutoff. Structures were converged on r²SCAN+rVV10's own forces, to 0.03 eV/Å unless a doubt says otherwise, by our optimiser, in which a learned potential only chooses the next point. Each energy is then a single point with a search for lower electronic states, magnetic ones included. That search keeps the slab's magnetic order.", "search_for_poses": "Poses of the whole molecule were proposed by the learned potential PET-MAD-S 1.6.0, the learned potential PET-OMat-S 1.0.0 and another learned potential, from 320 starts and by brief heating. DFT relaxed 7 of the lowest. The bound state is the lowest that stayed whole, of those and of the reactions' own starts, and a lower one may exist.", "search_for_reactions": "The sorts of reaction were chosen by rule, from the molecule's groups and the face's sites. Each was searched with the potential PET-OMat (PET-OMat-S 1.0, learned from PBE with spin), with D3(BJ) added, from many docked starts at a few sites of each kind and from the lowest poses, by climbing from half-made bonds and by driving them. DFT followed the likeliest paths of the likeliest sorts, going by their tops and by how firmly their products are held. A product is its own path's, where one was joined, and a lower one may lie at another site. A saddle has a negative curvature in DFT, and was followed down on both sides. No barrier was searched for between the gas, the bound state and a path's own start. A lower path, or another reaction altogether, may exist.", "warnings": "The optimiser's points go through the program's interface for dynamics, which can warn of a trajectory's energy whenever the search jumps to an unrelated structure. A real change of electronic state at a given structure shows against its single point, and is then listed as a doubt.", "states": "All of these are r²SCAN+rVV10's, unless a key names another method. An atom's number is its place in the cell, and a bonded neighbour is any atom within about 1.3 times the sum of the covalent radii, which at a saddle can be a mere contact. Energies count from the surface before the step, with any arriving gas far away. An imaginary wavenumber is from DFT's curvature along a direction that the optimiser's model gave, so its size is a lower limit. Atoms' moments are Hirshfeld's. Where a molecule has no bound empty level, its LUMO is a state of its box. A d band's centre is taken from 10 eV below the Fermi level to 5 eV above. The dipole is the whole cell's, and is positive where its positive end is on top. Lists of vibrations hold the other atoms still, and so can give a smaller imaginary one. Positions are those of the molecule and the atoms that hold it, with the vacuum along +z."}, "known_errors": ["This method's transition states missed our check against measurements: r²SCAN+rVV10 put 18 of 19, mostly of small molecules on silicon and metals, lower against the gas than experiments do, and was off by 0.38 eV on average (76% of their mean size, or 3.7 decades in a rate at 250 °C), and rev-vdW-DF2 by 0.30 eV (59%). A second check judged r²SCAN+rVV10's mean errors by pass marks that we fixed beforehand. Its measurements are mostly of small molecules, and its desorptions mostly of weakly bound ones, near 200 K. The 55 free-energy barriers to desorption from metals were 22% off, mostly too high, which passes, but is no better than guessing one value for all (rev-vdW-DF2 was 30% off, mostly too low, and misses). Without Au and Ag r²SCAN+rVV10's error is 32%, which would miss. The 31 on bare oxides and graphite were 18% off, which passes (rev-vdW-DF2 was 29% off, and misses). The 20 prefactors of desorption were 1.5 decades off, mostly too high, which only just passes, but is no better than guessing one value for all. The 16 free-energy barriers to a first reaction on metals were 26% off, mostly too low, which misses (rev-vdW-DF2 was 26% off, mostly too low, and misses). The 14 free-energy barriers to a layer's decomposition on metals were 51% off, mostly too high, which misses, and is no better than guessing one value for all (rev-vdW-DF2 was 50% off, and misses). The worst was four times too high, in a perfect layer that left its fragments no free site, and 3 more layers gave no value. The 10 chances that a precursor reacts at a collision were 4.2 decades off, too high in 8, which misses, and is no better than guessing one value for all (rev-vdW-DF2 was 4.0 decades off, too high in 8, and misses). About half of those references are our estimates from the dose that saturates a face, whereas the calculation is for its best site. The 12 chances that H₂ or CH₄ reacts at a collision with a metal were 1.6 decades off, too high in 12, which passes (rev-vdW-DF2 was 1.0 decades off, too high in 10, and passes). The 43 full layers' densities were 27% off, which misses. On metals the outcome was right for 42 of 43 molecules that react on heating, and 18 of 27 that leave whole, which misses. Another 5 of its slowest cases hadn't ended. No rate was checked for a precursor of Mo, Ru or Hf, on a native oxide, or for any precursor on a layer.", "In r²SCAN+rVV10, 39 bound states moved by 0.02 eV on average (1% of the binding), and by 0.2 eV at most. The tops of 34 fastest reactions moved by 0.11 eV (11% of the barrier): four were lower by 0.1 to 0.5 eV, and three were higher, the worst by 0.8 and 1.2 eV. Once a slower reaction's top fell by 0.5 eV, which made it the fastest. Both searches share their potentials and their rules for sites, so they can miss the same path.", "Four cases with cobalt's spin, three of them on its oxide, were repeated in VASP as r²SCAN+rVV10 single points. Of their 14 energies, 12 agree within 0.03 eV (by 1% of their mean size, on average). The other two are 0.4 and 1.1 eV higher in VASP (32% and 24%), which kept another spin in the first, and probably another electronic state in the second. Two repeats on the metal didn't finish.", "Outside the rates, energies are electronic ones, extrapolated to no smearing, with no zero-point, thermal or entropy terms and no spin–orbit coupling. They hold for this slab and coverage, and the slab's size wasn't varied for this case.", "The face is one ideal slab, without steps, defects or impurities other than any that its description names, and it carries one such molecule in each cell.", "These are calculated steps on ideal slabs, and no forecast of whether or where a film grows, even where the methods agree. A rule that we built on such steps called 22 of 50 published cases of selective deposition rightly (44%), where always saying “no selectivity” gets 25."], "binding": {"value": {"quantity": "adsorption energy, which is negative where it binds. With its sign turned it's the barrier to desorption, if none lies in the way of adsorption", "eV": {"r²SCAN+rVV10": -2.61, "optB88-vdW": -2.28, "rev-vdW-DF2": -2.08, "RPBE": 1.31}}, "relaxed_poses_above_the_lowest_in_r²SCAN+rVV10_eV": "0.00, 0.06, 0.26, 0.28, 0.28, 1.09, 1.09. These are the relaxations' own energies, before any search for a lower magnetic state.", "held_by": "4 bonds between its Hf and the face's Co and 3 bonds between its N and the face's Co", "shortest_distances_Å": {"its Hf to the face's Co": 2.62, "its N to the face's Co": 2.08}, "its_most_stretched_bond": "Hf–N, by 9%", "states": {"the surface alone": {"bonded_neighbours_Å": {"Co91": "9 Co at 2.39 to 2.46", "Co106": "9 Co at 2.39 to 2.46"}, "bader_charges_e": {"Co91": -0.02, "Co106": -0.02}, "moments_muB": {"cell": 200.28, "Co91": 1.8, "Co106": 1.8}, "work_function_eV": 5.1, "d_band_centres_from_the_fermi_level_eV": {"Co91": -1.72, "Co106": -1.72}, "cell's_moment_by_method_muB": {"r²SCAN+rVV10": 200.3, "rev-vdW-DF2": 186.0, "optB88-vdW": 185.2, "RPBE": 188.1}, "dipole_e_Å": 0.04}, "the free molecule": {"bonded_neighbours_Å": {"Hf113": "N128 2.03, N116 2.04, N152 2.05, N140 2.05", "N116": "C117 1.45, C115 1.45, Hf113 2.04"}, "bader_charges_e": {"Hf113": 2.41, "N116": -1.27}, "homo_lumo_gap_eV": {"r²SCAN+rVV10": 4.32}}, "the bound molecule": {"bonded_neighbours_Å": {"Co91": "9 Co at 2.33 to 2.48, Hf113 2.62", "Co106": "N116 2.08, 9 Co at 2.42 to 2.68, Hf113 3.21", "Hf113": "N140 2.09, N128 2.19, N152 2.19, N116 2.22, Co91 2.62, Co87 3.19, Co106 3.21, Co95 3.21", "N116": "C117 1.47, C115 1.49, Co106 2.08, Hf113 2.22"}, "bader_charges_e": {"Co91": -0.37, "Co106": 0.2, "Hf113": 2.31, "N116": -1.19, "sum over the atoms from the gas": 0.0}, "moments_muB": {"cell": 200.39, "Co91": 1.64, "Co106": 1.8, "Hf113": -0.15, "N116": 0.02}, "work_function_eV": 3.56, "dipole_e_Å": 1.3}}, "vibrations": {"method": "r²SCAN+rVV10, harmonic, with imaginary wavenumbers written as negative", "moving_atoms": "C12H32HfN4", "zero_point_energy_less_the_reactants_eV": 0.07, "wavenumbers_per_cm": [3118, 3110, 3102, 3099, 3097, 3096, 3093, 3088, 3065, 3063, 3058, 3058, 3034, 3031, 3030, 3022, 3020, 2995, 2992, 2979, 2975, 2967, 2961, 2959, 2952, 2939, 2935, 2929, 2926, 2906, 2905, 2828, 1515, 1505, 1503, 1499, 1495, 1494, 1492, 1484, 1483, 1479, 1473, 1466, 1465, 1463, 1461, 1457, 1449, 1448, 1440, 1435, 1430, 1424, 1422, 1418, 1387, 1384, 1379, 1373, 1368, 1360, 1356, 1352, 1335, 1314, 1308, 1298, 1229, 1198, 1192, 1182, 1149, 1130, 1128, 1124, 1121, 1118, 1116, 1112, 1098, 1085, 1080, 1071, 1060, 1049, 1047, 1045, 981, 972, 965, 964, 883, 831, 827, 817, 800, 795, 784, 783, 559, 557, 550, 522, 472, 448, 425, 422, 413, 391, 347, 336, 328, 307, 296, 296, 293, 277, 262, 257, 250, 241, 238, 232, 231, 215, 213, 207, 196, 178, 167, 156, 141, 131, 125, 117, 113, 105, 100, 95, 93, 82, 69, 60, 43, 38, 36]}, "positions_Å": "Co87 -2.24 6.74 12.31; Co91 0.01 7.54 11.86; Co95 1.80 5.99 12.32; Co106 0.44 9.86 12.35; Hf113 -0.03 7.51 14.48; C114 1.36 11.81 15.27; C115 1.32 10.29 15.18; N116 0.19 9.72 14.40; C117 -1.06 10.37 14.82; H118 1.35 12.28 14.28; H119 0.53 12.22 15.85; H120 2.30 12.12 15.75; H121 1.28 9.88 16.20; H122 2.25 9.94 14.73; H123 -1.93 9.79 14.48; H124 -1.11 10.48 15.91; H125 -1.17 11.37 14.38; C126 2.97 4.18 15.35; C127 1.64 4.84 15.03; N128 1.72 6.19 14.39; C129 2.88 6.97 14.86; H130 3.51 4.70 16.14; H131 3.61 4.14 14.46; H132 2.79 3.16 15.67; H133 1.08 4.20 14.34; H134 1.03 4.90 15.95; H135 2.95 7.05 15.94; H136 2.83 7.99 14.44; H137 3.83 6.55 14.49; C138 1.84 7.99 18.35; C139 1.02 6.95 17.60; N140 0.15 7.49 16.56; C141 -0.96 8.18 17.20; H142 1.21 8.73 18.85; H143 2.52 8.52 17.68; H144 2.45 7.51 19.12; H145 1.70 6.22 17.16; H146 0.41 6.39 18.33; H147 -1.70 8.52 16.47; H148 -0.65 9.07 17.76; H149 -1.49 7.52 17.90; C150 -1.98 4.87 16.31; C151 -1.91 5.18 14.82; N152 -2.03 6.61 14.42; C153 -3.26 7.17 14.99; H154 -1.79 3.80 16.44; H155 -2.97 5.07 16.72; H156 -1.24 5.43 16.87; H157 -2.71 4.61 14.30; H158 -0.97 4.79 14.41; H159 -4.13 6.57 14.67; H160 -3.42 8.19 14.63; H161 -3.25 7.18 16.08"}, "reactions": [{"sort": "scission of one of its C–H bonds", "equation": "Hf(NEtMe)₄ → C₁₂H₃₁HfN₄* + H*, by C–H scission", "reacting_bonds": {"where_the_path's_search_began": "at a C bonded to one C, two H and one N, over one Co atom", "bonds_to_break": ["C151–H158"], "pairs_that_the_search_drew_together": ["H158–Co104", "C151–Co104"]}, "outcome": "One saddle was found on the path. The product has a lower form, which a learned potential found and DFT relaxed, and the way to it wasn't calculated. The reaction energy is that form's.", "values": [{"quantity": "barrier, from the bound molecule to the highest saddle", "eV": {"r²SCAN+rVV10": 0.67, "optB88-vdW": 0.67, "rev-vdW-DF2": 0.53, "RPBE": 0.58}, "agreement": "The slab's 3 methods with dispersion span 0.14 eV, or 21% of r²SCAN+rVV10's value."}, {"quantity": "energy of the highest saddle, from the reactants apart", "eV": {"r²SCAN+rVV10": -1.93, "optB88-vdW": -1.61, "rev-vdW-DF2": -1.55, "RPBE": 1.89}}, {"quantity": "reaction energy with all the products on the surface, from the reactants apart", "eV": {"r²SCAN+rVV10": -2.79, "optB88-vdW": -2.33, "rev-vdW-DF2": -2.29, "RPBE": 1.24}}], "states": [{"state": "the path's start", "is": "a minimum", "energy_eV": -2.5, "lengths_Å": {"C151–H158": 1.12, "H158–Co104": 2.06, "C151–Co104": 2.91}, "bonded_neighbours_Å": {"Co104": "9 Co at 2.37 to 2.50", "C151": "H157 1.10, H158 1.12, N152 1.48, C150 1.52", "H158": "C151 1.12"}, "bader_charges_e": {"Co104": 0.01, "C151": 0.35, "H158": -0.04, "sum over the atoms from the gas": 0.02}, "moments_muB": {"cell": 200.22, "Co104": 1.79, "C151": 0.0, "H158": -0.01}, "work_function_eV": 3.59, "dipole_e_Å": 1.27, "other_bonds_since_the_reactants": "Co102–Hf113, Co103–Hf113, Co103–N152, Co107–Hf113 and Co107–N128 formed"}, {"state": "the saddle", "is": "a saddle", "energy_eV": -1.93, "lengths_Å": {"C151–H158": 1.56, "H158–Co104": 1.57, "C151–Co104": 2.21}, "imaginary_wavenumber_per_cm": 943, "bonded_neighbours_Å": {"Co104": "H158 1.57, C151 2.21, 9 Co at 2.44 to 2.53", "C151": "H157 1.09, N152 1.43, C150 1.52, Co104 2.21", "H158": "Co104 1.57"}, "bader_charges_e": {"Co104": 0.07, "C151": 0.27, "H158": -0.15, "sum over the atoms from the gas": -0.12}, "moments_muB": {"cell": 199.95, "Co104": 1.47, "C151": -0.07, "H158": -0.01}, "work_function_eV": 3.59, "dipole_e_Å": 1.27, "other_bonds_since_the_reactants": "Co102–Hf113, Co103–Hf113, Co103–N152, Co107–Hf113 and Co107–N128 formed"}, {"state": "the path's end", "is": "a minimum", "energy_eV": -2.61, "lengths_Å": {"C151–H158": 2.59, "H158–Co104": 1.72, "C151–Co104": 2.09}, "bonded_neighbours_Å": {"Co104": "H158 1.72, C151 2.09, 9 Co at 2.44 to 2.53", "C151": "H157 1.13, N152 1.45, C150 1.53, Co104 2.09, Co108 2.33", "H158": "Co100 1.67, Co104 1.72, Co99 1.77"}, "bader_charges_e": {"Co104": 0.16, "C151": 0.13, "H158": -0.36, "sum over the atoms from the gas": -0.51}, "moments_muB": {"cell": 200.09, "Co104": 1.52, "C151": -0.03, "H158": 0.0}, "work_function_eV": 3.64, "dipole_e_Å": 1.24, "other_bonds_since_the_reactants": "Co99–H158, Co100–H158, Co102–Hf113, Co103–Hf113, Co103–N152, Co107–Hf113, Co107–N128 and Co108–C151 formed"}, {"state": "the settled product", "bonded_neighbours_Å": {"Co104": "C151 2.09, 9 Co at 2.41 to 2.52", "C151": "H157 1.12, N152 1.45, C150 1.53, Co104 2.09, Co108 2.34", "H158": "Co101 1.75, Co100 1.75, Co105 1.76"}, "bader_charges_e": {"Co104": 0.09, "C151": 0.11, "H158": -0.38}, "moments_muB": {"cell": 200.14, "Co104": 1.63, "C151": -0.03, "H158": 0.0}, "work_function_eV": 3.63, "dipole_e_Å": 1.24}], "vibrations_at_its_top": {"method": "r²SCAN+rVV10, harmonic, with imaginary wavenumbers written as negative", "moving_atoms": "C12H32CoHfN4", "zero_point_energy_less_the_reactants_eV": -0.14, "wavenumbers_per_cm": [3112, 3107, 3101, 3097, 3097, 3095, 3090, 3088, 3087, 3084, 3075, 3075, 3054, 3039, 3026, 3023, 3022, 3018, 3012, 3005, 2996, 2991, 2987, 2970, 2925, 2909, 2901, 2895, 2873, 2866, 2690, 1756, 1507, 1499, 1495, 1493, 1492, 1490, 1487, 1484, 1483, 1476, 1473, 1470, 1467, 1464, 1457, 1454, 1440, 1436, 1435, 1431, 1428, 1422, 1411, 1385, 1384, 1383, 1381, 1363, 1357, 1349, 1341, 1330, 1322, 1315, 1232, 1211, 1203, 1194, 1172, 1162, 1147, 1130, 1120, 1111, 1107, 1101, 1093, 1086, 1084, 1080, 1063, 1057, 1044, 1041, 995, 989, 977, 967, 891, 886, 876, 854, 800, 797, 795, 792, 702, 559, 554, 547, 519, 494, 438, 427, 416, 369, 353, 351, 333, 326, 316, 301, 294, 292, 276, 269, 254, 247, 244, 230, 222, 214, 212, 204, 199, 187, 185, 174, 164, 160, 156, 146, 135, 123, 112, 108, 100, 88, 86, 75, 72, 59, 53, 47, 38, 35, 28, -944]}, "positions_Å": {"the saddle": "Co102 5.09 0.26 12.09; Co103 5.52 2.74 12.21; Co104 6.06 5.14 12.07; Co107 7.53 1.06 12.28; Hf113 5.96 1.40 14.69; C114 4.10 1.77 18.39; C115 5.28 1.03 17.77; N116 5.97 1.78 16.73; C117 6.74 2.87 17.29; H118 4.39 2.70 18.86; H119 3.35 1.99 17.63; H120 3.63 1.15 19.16; H121 4.92 0.10 17.35; H122 6.00 0.76 18.57; H123 7.25 3.44 16.51; H124 6.11 3.58 17.85; H125 7.51 2.51 17.99; C126 8.59 -0.59 16.32; C127 8.61 -0.33 14.82; N128 8.00 0.94 14.38; C129 8.87 2.04 14.82; H130 7.57 -0.56 16.71; H131 9.19 0.13 16.88; H132 9.01 -1.58 16.52; H133 9.65 -0.36 14.45; H134 8.10 -1.15 14.30; H135 9.05 2.02 15.90; H136 8.44 3.02 14.57; H137 9.85 2.00 14.32; C138 4.99 -2.32 16.19; C139 5.18 -1.57 14.87; N140 4.67 -0.20 14.79; C141 3.24 -0.17 15.06; H142 5.55 -1.87 17.01; H143 5.35 -3.34 16.05; H144 3.94 -2.38 16.47; H145 6.24 -1.58 14.61; H146 4.68 -2.18 14.09; H147 2.73 -0.98 14.51; H148 2.79 0.76 14.73; H149 3.02 -0.31 16.13; C150 5.68 5.71 15.32; C151 5.95 4.69 14.24; N152 5.30 3.42 14.28; C153 3.95 3.52 14.84; H154 6.29 6.59 15.11; H155 5.94 5.32 16.31; H156 4.64 6.04 15.35; H157 7.03 4.57 14.10; H158 5.07 5.50 13.24; H159 3.33 4.24 14.29; H160 3.99 3.81 15.90; H161 3.43 2.56 14.77", "the settled product": "Co100 4.19 6.72 12.01; Co101 4.66 9.13 12.01; Co102 5.10 0.25 12.06; Co103 5.51 2.70 12.20; Co104 6.08 5.13 12.06; Co105 6.52 7.53 12.00; Co107 7.54 1.01 12.25; Co108 7.91 3.52 12.04; Hf113 6.02 1.23 14.70; C114 4.19 1.95 18.35; C115 5.30 1.06 17.79; N116 6.06 1.67 16.71; C117 6.93 2.72 17.22; H118 4.58 2.87 18.79; H119 3.48 2.22 17.56; H120 3.64 1.42 19.13; H121 4.85 0.14 17.41; H122 5.97 0.77 18.61; H123 7.56 3.13 16.43; H124 6.37 3.57 17.65; H125 7.60 2.34 18.01; C126 8.27 -1.08 16.23; C127 8.33 -0.73 14.74; N128 8.03 0.67 14.39; C129 9.12 1.51 14.91; H130 9.05 -0.57 16.80; H131 8.42 -2.15 16.34; H132 7.31 -0.81 16.66; H133 9.33 -1.00 14.34; H134 7.63 -1.39 14.20; H135 9.21 1.43 16.00; H136 8.98 2.56 14.65; H137 10.08 1.20 14.46; C138 4.42 -2.37 16.24; C139 4.81 -1.68 14.94; N140 4.60 -0.24 14.87; C141 3.21 0.11 15.10; H142 5.02 -2.00 17.08; H143 4.60 -3.44 16.14; H144 3.36 -2.23 16.48; H145 5.85 -1.91 14.71; H146 4.21 -2.16 14.13; H147 2.53 -0.48 14.46; H148 3.02 1.16 14.85; H149 2.91 -0.04 16.14; C150 6.74 5.41 14.81; C151 6.61 4.21 13.86; N152 5.57 3.26 14.19; C153 4.39 3.84 14.82; H154 7.65 5.96 14.57; H155 6.78 5.08 15.85; H156 5.91 6.12 14.71; H157 7.59 3.68 13.92; H158 5.12 7.79 13.03; H159 4.00 4.69 14.24; H160 4.61 4.18 15.83; H161 3.59 3.10 14.87"}}, {"sort": "scission of its Hf–NEtMe bond", "equation": "Hf(NEtMe)₄ → Hf(NEtMe)₃* + NEtMe*", "outcome": "DFT joined no sound path from the reactants to the product. Nor did it find a saddle near the proposed top. The product has a lower form, which a learned potential found and DFT relaxed, and the way to it wasn't calculated. The reaction energy is that form's.", "doubts": ["Some of these results are doubtful; see the notes after them."], "values": [{"quantity": "barrier, from the bound molecule to the constrained top", "eV": {"r²SCAN+rVV10": 0.38, "optB88-vdW": 0.3, "rev-vdW-DF2": 0.31, "RPBE": -0.09}, "agreement": "The slab's 3 methods with dispersion span 0.08 eV, or 21% of r²SCAN+rVV10's value. RPBE, without dispersion, has the opposite sign to r²SCAN+rVV10."}, {"quantity": "energy of the constrained top, from the reactants apart", "eV": {"r²SCAN+rVV10": -2.22, "optB88-vdW": -1.98, "rev-vdW-DF2": -1.77, "RPBE": 1.21}}, {"quantity": "reaction energy with all the products on the surface, from the reactants apart", "eV": {"r²SCAN+rVV10": -3.05, "optB88-vdW": -2.76, "rev-vdW-DF2": -2.57, "RPBE": 0.56}}], "states": [{"state": "the constrained top", "lengths_Å": {"Hf113–N116": 3.19, "N116–Co85": 1.86}, "bonded_neighbours_Å": {"Co85": "N116 1.86, 9 Co at 2.47 to 2.74", "Hf113": "N128 2.03, N152 2.04, N140 2.16, Co97 2.58, Co98 3.00", "N116": "C117 1.46, C115 1.46, Co85 1.86"}, "bader_charges_e": {"Co85": 0.26, "Hf113": 2.23, "N116": -1.09}, "moments_muB": {"cell": 200.61, "Co85": 1.78, "Hf113": -0.17, "N116": 0.18}, "work_function_eV": 3.67, "dipole_e_Å": 1.21}, {"state": "the settled product", "bonded_neighbours_Å": {"Co103": "N152 2.02, 9 Co at 2.45 to 2.55", "Co107": "9 Co at 2.40 to 2.50", "Hf113": "N128 2.02, N116 2.04, N140 2.13, Co110 2.54, Co112 2.96, Co101 3.28", "N152": "C153 1.47, C151 1.47, Co99 2.01, Co103 2.02"}, "bader_charges_e": {"Co103": 0.18, "Co107": 0.01, "Hf113": 2.18, "N152": -1.11}, "moments_muB": {"cell": 200.28, "Co103": 1.79, "Co107": 1.83, "Hf113": -0.16, "N152": 0.07}, "work_function_eV": 3.69, "dipole_e_Å": 1.19}], "notes_on_the_results": {"doubts": ["Its top is no saddle, but a structure on the way that stands in for one, so it's rough.", "In the surface after the step the molecule comes within 2.1 Å of its periodic image, so the values are those of a crowded layer."]}}], "rates": {"about": "Rates are by transition-state theory, from each named method's energies on r²SCAN+rVV10's structures, with a value for each temperature. The spread is the range of the methods' logarithms. rev-vdW-DF2 and optB88-vdW are close kin, so their agreement shows little. Gases are ideal, with their translation, rigid rotation, symmetry number and spin. Calculated vibrations are r²SCAN+rVV10's harmonic ones, of the whole molecule and of the surface's light atoms that it engages. A small imaginary one counts as real, and any under 50 cm⁻¹ is raised to that. Estimated vibrations come from a rule of ours, which turns a gas's rigid motions into soft vibrations and is fitted to calculated ones, so their prefactors are only typical ones. On 919 calculated states, most of them outside that fit, it misses the free energy's thermal part by 12% on average (about 13-fold in a rate at 280 °C), and by far more with bulky ligands, so it's shifted to match a like calculated state where there is one. Every site is taken to cover 0.2 nm², to match the calculated one, to ignore its neighbours and to trap each molecule that strikes it while it's empty. Desorption follows from that by detailed balance. “At once” marks a constant over kT/h, about 10¹³ s⁻¹, where this theory fails and no spread is given. A reaction's rate is how fast an unreacted site is converted for good, if that were its only reaction. A product can fall back until its by-product leaves, or until a further step uses it up, which is assumed to take a second. Only the time that a site spends unreacted is counted, so a rate can exceed that step's. An H atom that splits off an arriving molecule on a metal is assumed not to return. The rate includes the wait for a molecule, so it can't exceed the collisions, and methods that all reach that limit may still differ on the barrier. Tunnelling, other conformers and a weakly bound molecule's free gliding are left out, so the spread isn't the whole error. These are single steps on an ideal face, and not rates of growth.", "celsius": [150, 250, 350, 450], "gas_pressure_Pa": 10, "log10_collisions_with_a_site_per_second": [4.1, 4.1, 4.0, 4.0], "the_whole_molecule": {"vibrations": "calculated", "entropy_of_adsorption_J_per_mol_K_at_250_C_and_1_bar": -301, "desorption": {"log10_rate_constant_per_second": {"r²SCAN+rVV10": [-6.5, -0.8, 3.1, 5.9], "rev-vdW-DF2": [-0.3, 4.3, 7.4, 9.6], "optB88-vdW": [-2.7, 2.4, 5.7, 8.2], "spread": [6.2, 5.1, 4.3, 3.7]}}, "log10_share_of_sites_taken_if_it_did_not_react": {"r²SCAN+rVV10": [0.0, 0.0, -0.1, -1.9], "rev-vdW-DF2": [0.0, -0.4, -3.4, -5.6], "optB88-vdW": [0.0, 0.0, -1.7, -4.2], "spread": [0.0, 0.4, 3.3, 3.7]}}, "reactions": [{"equation": "Hf(NEtMe)₄ → C₁₂H₃₁HfN₄* + H*, by C–H scission", "note": "By r²SCAN+rVV10 at 450 °C its H could return within a second, so its rate holds only if that H is carried off.", "vibrations": "calculated and estimated", "over_its_transition_state_from_the_bound_molecule": {"log10_rate_constant_per_second": {"r²SCAN+rVV10": [8.6, 9.8, 10.6, 11.2], "rev-vdW-DF2": [10.3, 11.2, 11.8, 12.2], "optB88-vdW": [8.6, 9.8, 10.6, 11.2], "spread": [1.7, 1.4, 1.2, 1.0]}}, "log10_reverse_rate_constant_per_second": {"r²SCAN+rVV10": [3.2, 5.0, 6.2, 7.0], "rev-vdW-DF2": [4.6, 6.1, 7.1, 7.9], "optB88-vdW": [4.8, 6.2, 7.2, 8.0], "spread": [1.6, 1.2, 1.0, 1.0]}, "log10_chance_that_a_colliding_molecule_reacts_before_it_leaves": {"r²SCAN+rVV10": [0.0, 0.0, 0.0, 0.0], "rev-vdW-DF2": [0.0, 0.0, 0.0, 0.0], "optB88-vdW": [0.0, 0.0, 0.0, 0.0], "spread": [0.0, 0.0, 0.0, 0.0]}, "log10_rate_per_site_per_second_if_it_were_the_only_reaction": {"r²SCAN+rVV10": [4.1, 4.1, 4.0, 4.0], "rev-vdW-DF2": [4.1, 4.1, 4.0, 4.0], "optB88-vdW": [4.1, 4.1, 4.0, 4.0], "spread": [0.0, 0.0, 0.0, 0.0]}}, {"equation": "Hf(NEtMe)₄ → Hf(NEtMe)₃* + NEtMe*", "note": "A constrained structure stands in for its transition state, so its rate is rough.", "vibrations": "calculated and estimated", "over_its_transition_state_from_the_bound_molecule": {"log10_rate_constant_per_second": {"r²SCAN+rVV10": [11.4, 12.1, 12.5, 12.9], "rev-vdW-DF2": [12.3, 12.8, "at once", "at once"], "optB88-vdW": [12.5, 12.9, "at once", "at once"], "spread": [1.1, 0.8, null, null]}}, "log10_rate_per_site_per_second_if_it_were_the_only_reaction": {"r²SCAN+rVV10": [4.1, 4.1, 4.0, 3.6], "rev-vdW-DF2": [4.1, 4.1, 3.2, 0.5], "optB88-vdW": [4.1, 4.1, 4.0, 1.8], "spread": [0.0, 0.0, 0.8, 3.1]}}]}, "run_times": ["placing of the adsorbate's starts, by geometry alone: 14 s on 4 vCPUs (Intel Xeon).", "relaxations with a learned potential, and not DFT, 2 runs (161 atoms): 2 to 72 s each on one shared H100.", "anneals by molecular dynamics, and relaxations with a learned potential, and not DFT, 3 runs (161 atoms): 51 to 66 s each on one shared H100.", "search for poses with the learned potential PET-MAD-S 1.6.0 and D3 (161 atoms): 3,535 s on 16 vCPUs (AMD EPYC).", "search for poses with the learned potential PET-OMat-S 1.0.0 and D3 (161 atoms): 1,489 s on 16 vCPUs (Intel Xeon).", "r²SCAN+rVV10 relaxation in our DFT code, with the learned potential PET-OMat choosing the steps, 11 runs (112 to 161 atoms): 457 to 5,690 s each on 60 vCPUs (AMD EPYC, Intel Xeon).", "r²SCAN+rVV10 single point in our DFT code, with a search for lower electronic states, 9 runs (112 to 161 atoms): 704 to 2,584 s each on 60 vCPUs (AMD EPYC, Intel Xeon).", "r²SCAN+rVV10 relaxation of a molecule in our DFT code, with the learned potential PET-MAD choosing the steps (49 atoms): 45 s on 16 vCPUs (AMD EPYC).", "r²SCAN+rVV10 single point of a molecule in our DFT code, with a search for lower electronic states (49 atoms): 56 s on 16 vCPUs (AMD EPYC).", "search for the step's paths with the learned potential PET-OMat and D3(BJ), 2 runs (161 atoms): 3,718 to 6,614 s each on 16 vCPUs (Intel Xeon).", "r²SCAN+rVV10 search for saddles and their ends in our DFT code, with the learned potential PET-OMat choosing the steps, 2 runs (161 atoms): 30,031 to 54,088 s each on 60 vCPUs (Intel Xeon).", "search for the lowest product with the learned potential PET-OMat and D3(BJ) (161 atoms): 855 s on 16 vCPUs (AMD EPYC).", "r²SCAN+rVV10 search near a path's top in our DFT code, with the learned potential PET-OMat choosing the steps, 2 runs (161 atoms): 1,454 to 3,417 s each on 60 vCPUs (AMD EPYC).", "rev-vdW-DF2 single point in our DFT code, with a search for lower electronic states, 6 runs (112 to 161 atoms): 175 to 1,490 s each on 60 vCPUs (AMD EPYC, Intel Xeon).", "optB88-vdW single point in our DFT code, with a search for lower electronic states, 6 runs (112 to 161 atoms): 381 to 880 s each on 60 vCPUs (AMD EPYC, Intel Xeon).", "RPBE single point in our DFT code, with a search for lower electronic states, 6 runs (112 to 161 atoms): 400 to 681 s each on 60 vCPUs (AMD EPYC, Intel Xeon).", "rev-vdW-DF2 single point of a molecule in our DFT code, with a search for lower electronic states (49 atoms): 45 s on 16 vCPUs (AMD EPYC).", "optB88-vdW single point of a molecule in our DFT code, with a search for lower electronic states (49 atoms): 45 s on 16 vCPUs (AMD EPYC).", "RPBE single point of a molecule in our DFT code, with a search for lower electronic states (49 atoms): 30 s on 16 vCPUs (AMD EPYC).", "rev-vdW-DF2 single points on 3 structures in our DFT code, with a search for lower electronic states (161 atoms): 2,181 s on 60 vCPUs (Intel Xeon).", "optB88-vdW single points on 3 structures in our DFT code, with a search for lower electronic states (161 atoms): 2,450 s on 60 vCPUs (Intel Xeon).", "RPBE single points on 3 structures in our DFT code, with a search for lower electronic states (161 atoms): 2,577 s on 60 vCPUs (Intel Xeon).", "r²SCAN+rVV10 force constants by finite differences in our DFT code, 13 runs (112 to 161 atoms): 2,249 to 18,995 s each on 60 vCPUs (AMD EPYC, Intel Xeon).", "r²SCAN+rVV10 force constants by finite differences in our DFT code, 2 runs (49 atoms): 1,305 to 1,518 s each on 16 vCPUs (AMD EPYC)."]}